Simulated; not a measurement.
{"formula": "K2BiNpS4", "space_group": "P2/m", "property": "relaxed structure and formation energy", "method": {"name": "r²SCAN+rVV10", "program": "dft", "known_error": "On compounds of Pa to Cm in our tests, with or without rVV10, it missed over 50 measured formation enthalpies by 0.07 to 0.08 eV per atom and 147 volumes by 2.2% on average."}, "notes": ["A learned potential took the relaxation's first steps, and DFT finished it. No distortion of lower symmetry was looked for, except any that an order of spins or orbitals brings, so the crystal may be unstable against one.", "The values with spin–orbit coupling rest on a further run, with no atom moved and the spins started along c. All the others leave it out. With Pa to Cm we haven't tested the coupling's effect on the formation energy against measurement, and it can differ much between functionals and between programs.", "The hull is built from a list of measured and predicted phases of these elements, in the same method. Most of those were relaxed by a learned potential and then loosely by DFT, which in a few left the potential's cell as it was.", "In our tests the cohesive energies of Th to Cm missed by up to 1 eV per atom.", "Without spin–orbit coupling, which lowers free atoms of Tl, Pb, Bi and Po, the cohesive energy is too high.", "A label such as K1 counts that element's sites, in the structure's order.", "The formation energy is relative to bcc K, rhombohedral Bi, α-Np and orthorhombic S₈.", "Our list of phases has no other structure of this formula, so none was compared.", "A partly filled 5f shell has several states in r²SCAN, and a calculation can end in one that is up to 0.1 eV per atom above the lowest, with another gap and another ranking of the magnetic orders.", "The moments on neptunium are the spins alone, without the orbital moment, which opposes the spin and is usually as large or larger. The real moments on neptunium, and their order, may be quite different, or they may vanish.", "Neptunium has no stable isotope, so this crystal is radioactive.", "Its two gaps alone don't show whether spin–orbit coupling has inverted the bands.", "With spin–orbit coupling a gap in r²SCAN+rVV10 is usually too narrow, unless the bands are inverted, so it needn't be nearer the real one than the gap without.", "r²SCAN+rVV10 can choose the wrong magnetic order, or give one to a crystal that really has none."], "structure": {"cell": {"a": 7.167, "b": 4.136, "c": 7.661, "beta": 108.08}, "sites": [["K", "1a", 0, 0, 0], ["K", "1e", 0.5, 0.5, 0], ["Bi", "1f", 0, 0.5, 0.5], ["Np", "1g", 0.5, 0, 0.5], ["S", "2m", 0.2392, 0, 0.7118], ["S", "2n", 0.2652, 0.5, 0.2894]], "relaxed_in": "r²SCAN+rVV10", "before_relaxation": {"source": "a calculated one from the Alexandria database", "space_group": "P2/m", "cell": {"a": 7.204, "b": 4.156, "c": 7.747, "beta": 108.07}, "sites": [["K", "1a", 0, 0, 0], ["K", "1e", 0.5, 0.5, 0], ["Bi", "1f", 0, 0.5, 0.5], ["Np", "1g", 0.5, 0, 0.5], ["S", "2m", 0.2421, 0, 0.7086], ["S", "2n", 0.2734, 0.5, 0.2965]]}}, "values": {"formation_energy_eV_per_atom": -1.449, "energy_above_hull_meV_per_atom": 0, "cohesive_energy_eV_per_atom": 4.15, "band_gap_eV": 0.94, "gap_is_direct": false, "least_direct_gap_eV": 0.96, "density_g_per_cm3": 5.02, "volume_Å3_per_atom": 26.98, "magnetic_order": "antiferromagnetic", "kind_of_order_is_decided_in_this_method": true, "net_moment_μB_per_formula_unit": 0.0, "formation_energy_with_spin_orbit_eV_per_atom": -1.38, "band_gap_with_spin_orbit_eV": 0.37, "dimensions_of_bonding": 3, "is_polar": false, "nearest_neighbours_Å": {"Np–S": 2.83, "Bi–S": 2.85, "K–S": 3.17}, "neighbours": {"K1": "6 S at 3.19 Å [KS₆ octahedron, angles 81 to 99°]", "K2": "6 S (2 at 3.17 and 4 at 3.18 Å) [KS₆ octahedron, angles 81 to 99°]", "Bi": "6 S at 2.85 Å [BiS₆ octahedron, angles 86 to 94°]", "Np": "6 S at 2.83 Å [NpS₆ octahedron, angles 86 to 94°]", "S1": "1 Np at 2.83 Å, 2 Bi at 2.85 Å and 3 K (2 at 3.18 and 1 at 3.19 Å)", "S2": "2 Np at 2.83 Å, 1 Bi at 2.85 Å and 3 K (1 at 3.17 and 2 at 3.19 Å)"}, "lowest_mixture_of_other_formulas": [{"formula": "KBiS2", "space_group": "R-3m", "share_of_atoms": 0.5, "formation_energy_eV_per_atom": -0.952, "structure_is_from": "the Materials Project"}, {"formula": "KNpS2", "space_group": "R-3m", "share_of_atoms": 0.5, "formation_energy_eV_per_atom": -1.941, "structure_is_from": "Alexandria"}], "energy_above_that_mixture_meV_per_atom": -2}, "notes_on_the_results": {"notes": ["Through its 6 S, Bi shares edges with 2 Bi and 4 Np. Through its 6 S, Np shares edges with 4 Bi and 2 Np. That count leaves out K.", "Its gap is called direct or indirect in the zone of the magnetic cell, which is twice as large as the crystal's primitive cell and folds its bands. r²SCAN puts the filled 5f levels of neptunium too high and the empty ones too low, so the real gap may be much wider than r²SCAN's."]}, "run_times": {"relaxation_and_ground_state": ["The learned potential PET-OMat, first guess at the structure, which DFT may not use (8 atoms): 10 s on 4 vCPUs (AMD EPYC).", "r²SCAN+rVV10 single point, 5 runs (8 atoms, spin-polarised): from 32 s (100 k-points, light settings) to 1.8 min (48 k-points) on 4 vCPUs (Intel Xeon), summing to 4.2 min.", "r²SCAN+rVV10 single point, 12 runs (spin-polarised): from 12 s (16 atoms, 48 k-points, light settings) to 80 s (8 atoms, 200 k-points) on 16 vCPUs, summing to 7.8 min.", "r²SCAN+rVV10 relaxation (8 atoms, 96 k-points, spin-polarised, 6 steps): 2.3 min on 16 vCPUs (Intel Xeon).", "r²SCAN+rVV10 single point with band energies, 3 runs (16 atoms, spin-polarised): from 53 s (30 k-points, bands at 12 k-points) to 91 s (100 k-points, bands at 115 k-points) on 16 vCPUs (Intel Xeon), summing to 3.7 min.", "r²SCAN+rVV10+SOC single point with band energies, 2 runs (16 atoms, 30 k-points): 7.5 min (bands at 12 k-points) and 20 min (with a search for the band edges over many further k-points) on 16 vCPUs (Intel Xeon).", "Together these used 11 vCPU-hours."]}}